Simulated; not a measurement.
{"formula": "CsCuCrTe2Se", "space_group": "P2_1/m", "property": "orbital make-up of the electronic states", "method": {"name": "r²SCAN+rVV10, with Löwdin's projections of the states", "program": "our DFT code", "known_error": "In our tests on 61 crystals, our DFT code and VASP agreed within 0.05 eV on a centre and 1 point on a share nine times in ten, but another choice of orbitals often changes a share by 10 to 60% of itself, and typically moves a centre by 0.1 eV, or by 0.3 for an early metal's d and 0.7 for a metal's p."}, "notes": ["Our DFT code projects the states on free atoms' orbitals, made orthogonal by Löwdin's method, and our own script averages over energy, so counts and shares are approximate.", "A shell's centre is the mean energy of the middle 80% of its filled states, over all its element's atoms, and its marks are the means around their 10% and 90% points. Its count includes its share of the bonds, so a formally empty shell has one too.", "Densities of states are of both spins, and are converged to about 5%, except beside narrow peaks and in dips. Those at the Fermi level are averaged over about 0.1 eV, so beside a steep edge they take in its tail.", "The empty d shell of Cs isn't projected on, though those of Ca, Sr and Ba are. So the other atoms' figures take in part of that weight, and can read up to about a fifth higher than they would beside one of those three.", "The rest of the states lies in shells that aren't named, such as most elements' outer s, or in no orbital, as between the atoms. Most metals' empty p shells aren't projected on, so their neighbours' counts and shares take in part of that weight.", "These states are calculated without spin–orbit coupling, which would split Cs 5p, Se 4p and Te 5p.", "The remaining notes are on the crystal's structure and ground state.", "Without a U, r²SCAN+rVV10 can turn an insulating sulfide or selenide with moments into a metal, as r²SCAN did GaV₄S₈ in our tests, though most such metals had no gap in HSE06 either.", "r²SCAN+rVV10 can give a metal moments that are too large, or that the real one lacks, and can choose the wrong order."], "caution": "The crystal's structure or ground state is in some doubt; see the notes after the results.", "structure": {"cell": {"a": 9.617, "b": 3.876, "c": 10.54, "beta": 118.37}, "sites": [["Cs", "2e", 0.0337, 0.25, 0.2286], ["Cu", "2e", 0.5253, 0.25, 0.5973], ["Cr", "2e", 0.4691, 0.25, 0.1532], ["Te", "2e", 0.3364, 0.25, 0.8594], ["Te", "2e", 0.6724, 0.25, 0.4457], ["Se", "2e", 0.7068, 0.25, 0.8506]], "relaxed_in": "r²SCAN+rVV10", "starting_structure": "a calculated one from the Open Quantum Materials Database"}, "values": {"filled_shells": {"Cs 5p": {"electrons_per_atom": 6.0, "centre_eV": -9.06, "lower_mark_eV": -9.6, "upper_mark_eV": -8.7}, "Cu 3d": {"electrons_per_atom": 9.7, "centre_eV": -2.6, "lower_mark_eV": -3.8, "upper_mark_eV": -1.1}, "Cr 3d": {"electrons_per_atom": 4.8, "centre_eV": -2.03, "lower_mark_eV": -4.2, "upper_mark_eV": -0.9}, "Te 5s": {"electrons_per_atom": 1.8, "centre_eV": -11.15, "lower_mark_eV": -11.9, "upper_mark_eV": -7.8}, "Te 5p": {"electrons_per_atom": 4.6, "centre_eV": -2.6, "lower_mark_eV": -4.7, "upper_mark_eV": -0.6}, "Se 4p": {"electrons_per_atom": 4.9, "centre_eV": -2.71, "lower_mark_eV": -4.4, "upper_mark_eV": -0.7}}, "states_at_the_fermi_level_per_eV_per_atom": 0.26, "mean_states_per_eV_per_atom_in_ranges_from_the_fermi_level": {"−1.5 to 0 eV": 0.79, "−0.3 to 0 eV": 0.28, "0 to 0.3 eV": 0.26, "0 to 1.5 eV": 0.18}, "shares_at_the_fermi_level_percent": {"Te 5p": 48, "Se 4p": 17, "Cu 3d": 16, "Cr 3d": 14, "Te 5s": 1, "the rest": 4}, "states_at_the_fermi_level_per_eV_per_atom_of_its_element": {"Cu 3d": 0.25, "Cr 3d": 0.21, "Te 5s": 0.007, "Te 5p": 0.38, "Se 4p": 0.26}}, "ground_state": {"method": "r²SCAN+rVV10", "program": "our DFT code", "energy_above_hull_meV_per_atom": 36, "magnetic_order": "ferromagnetic", "kind_of_order_is_decided_in_this_method": false}, "notes_on_the_results": {"notes": ["Energies are from the Fermi level, and states are counted down to −12 eV, or −17 for Cs 5p, Cr 3d, Te 5s, Te 5p and Se 4p. A shell may have gaps between its marks, so its centre is a mean and needn't be a level. Weight in a distant band can pull a mark far out, and the centre too.", "Within 1.5 eV of the Fermi level the density of states, per eV and atom and averaged over about 0.1 eV, is highest (1.21) at −0.85 eV. Within 1.5 eV of the Fermi level it is lowest (0.012) at +1.15 eV.", "The remaining notes are on the crystal's structure and ground state.", "The magnetic order is undecided, since the lowest states are too close to rank with confidence."]}, "run_times": {"this_property": ["Our DFT code, r²SCAN+rVV10 single point with density of states (12 atoms, 144 k-points, 952-point k-mesh for the density of states, spin-polarised): 3.0 min on 16 vCPUs (Intel Xeon)."]}}